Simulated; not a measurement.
{"formula": "Sr2NF", "space_group": "Fd-3m", "property": "point defect", "of": {"defect": "F on N's site"}, "method": {"name": "r²SCAN supercell at one k-point, searched from several starting structures in PBEsol, relaxed in VASP, given its energies by single points in our DFT code, corrected for its size, and set against HSE06's band edges", "program": "VASP 6.6.1 for the supercells' structures, with our DFT code for their energies, our DFT code for the band edges and the permittivity, and pydefect 0.10.1 for the correction", "known_error": "This sort of defect wasn't checked systematically, but donors' levels deeper than 0.1 eV were 0.4 eV from measured ones on average, and anion vacancies' 0.6 eV; formation energies were 0.5 eV off for Schottky and Frenkel pairs, nearly all in halides, and a like calculation of neutral oxygen vacancies was 0.8 eV off. All those tests but the oxygen vacancies' had VASP's energies for the supercells, and not our DFT code's. The cells weren't relaxed again in our DFT code, which would usually change the energies only slightly. A capture's relaxation and emission peak are more sensitive to that."}, "notes": ["Charges from +2 to 0 were calculated, in a supercell of 64 atoms whose images lie 10.6 Å apart. There, at one mean-value k-point, away from Γ, VASP relaxed nine defect structures with PBEsol, and then, with r²SCAN, the best at each charge that the defect held. A relaxation stops, often at its first step in the second functional, once it is predicted to gain under 4 meV more in the first or 8 meV in the second, and that gain is counted. One that runs out of steps may have up to 50 meV left. The size correction (after Kumagai and Oba) uses a static permittivity of 21.", "The remaining notes are on the crystal's structure and ground state.", "The gap in r²SCAN is typically 20 to 30% too narrow, by our tests."], "caution": "Some of these results are doubtful; see the notes after them.", "structure": {"origin_choice": 2, "cell": {"a": 10.644}, "sites": [["Sr", "32e", 0.2411, 0.2411, 0.2411], ["N", "16c", 0, 0, 0], ["F", "16d", 0.5, 0.5, 0.5]], "relaxed_in": "r²SCAN", "starting_structure": "a calculated one from the Open Quantum Materials Database"}, "values": {"host_band_gap_eV": 2.45, "stable_charges": [2, 0], "further_charges_may_be_stable": true, "transition_levels": [{"charges": "+2/0", "above_valence_band_eV": 1.85, "below_conduction_band_eV": 0.6}], "formation_energy_with_fermi_level_at_valence_band_top_eV": {"+2": -2.54, "+1": -0.47, "0": 1.15}, "formation_energy_with_fermi_level_in_mid_gap_eV": -0.09, "growth_for_these_energies": {"favours_the_defect": "most", "chemical_potentials_from_elements_at_0_K_eV": {"F": -6.23, "N": -1.53}, "in_equilibrium_with": ["solid SrF₂ from the Materials Project", "solid Sr₂N from the Materials Project"]}, "opposite_growth": {"chemical_potentials_from_elements_at_0_K_eV": {"F": -6.23, "N": -1.03}, "in_equilibrium_with": ["N₂ gas at 1000 K and 1 bar", "solid Sr₂N from the Materials Project"], "adds_to_formation_energy_eV": 0.51}, "capture_of_a_carrier": {"charge_before": 0, "captures": "hole", "zero_phonon_line_eV": 1.62, "relaxation_energy_eV": 0.47, "mean_phonon_energy_meV": 35, "huang_rhys_factor": null, "classical_barrier_to_nonradiative_capture_eV": null, "emission_peak_if_radiative_eV": 1.15, "emission_width_at_300_K_eV": 0.39}}, "ground_state": {"method": "r²SCAN", "program": "our DFT code", "energy_above_hull_meV_per_atom": 0, "magnetic_order": "none"}, "notes_on_the_results": {"notes": ["Aligned by the mean electrostatic potential, HSE06's valence-band top lies 0.51 eV below r²SCAN's, and its conduction-band bottom 0.18 eV above r²SCAN's, whose gap is 1.76 eV with the supercell's settings. Unless it is said below, a deep level stays put while those edges move, so its depth changes by that edge's shift.", "The formation energies and levels are from single points in our DFT code with r²SCAN, at the same k-point, on the structures that VASP relaxed: the perfect cell's and the defect's at charges of +2, +1 and 0. The elements' energies are our DFT code's too, as the chemical potentials are. The structures, the spins, the orbitals that decide which states count and the relaxation that follows a capture are VASP's. So are r²SCAN's own gap and band edges above, and the energy by which the perfect crystal traps a carrier, which therefore compares only roughly with the energies here.", "The level (+2/0) takes more than one electron at once (negative U), and there the charge +1 lies 0.22 eV higher.", "At a charge of +2, it has 6 Sr at 2.71 Å, where N had 6 Sr at 2.57 Å. At a charge of 0, it has 6 Sr at 2.56 to 3.00 Å, where N had 6 Sr at 2.57 Å, and 2 F atoms have moved 2.2 Å off their sites.", "At a charge of 0 the defect can capture a hole from the valence-band top, which frees 1.62 eV. The atoms then move, by 2.1 amu^½ Å in mass-weighted distance, and give 0.47 eV to phonons, so the emission peaks at 1.15 eV. Of that relaxation, 0.27 eV is the correction for the cell's size, mostly for the ions' polarisation beyond it. The motion and its forces are only those within the cell. By the forces that set off that motion, the phonons' mean energy is 35 meV. That makes the band 0.30 eV wide at half its height in the cold, and 0.39 eV at 300 K. The classical barrier to capture and the Huang–Rhys factor are too sensitive to the small forces that were left on the initial structure to be given. Any error in HSE06's gap passes into these energies. This capture is at the level (+1/0), 1.62 eV above the valence-band top and 0.83 eV below the conduction-band bottom. That isn't among the levels above, since the state at a charge of +1 misses being stable by 0.22 eV where it comes nearest. In that state, with one unpaired electron and 64% of the atoms' spin on four Sr and three N, it has 6 Sr at 2.62 to 2.88 Å, where N had 6 Sr at 2.57 Å, and 2 F atoms have moved 2.1 Å off their sites. Stiff modes rule the phonons' mean energy, so a Huang–Rhys factor made from it would be a lower bound. The hole is taken from its band's edge, though by this method it first traps itself in this crystal, by 0.45 eV, which would lower the zero-phonon line by as much. In our tests in GaN, this method's emission peaks were 0.15 to 0.9 eV too low.", "No run was made at a negative charge, since the search stops where PBEsol shows no level of the defect's own for more electrons, so such a state isn't ruled out.", "F₂ and N₂ are taken as no richer than at 1000 K and 1 bar, and all else is at 0 K. With the Fermi level less than 1.27 eV above the valence-band top its energy is below zero, so it would form until it had pushed the Fermi level back.", "Only the nearest neighbours are listed, so longer bonds may be left out. HSE06 often makes so wide a gap too narrow, by a few tenths of an eV or, in the widest, by over 2 eV, so levels may lie further from one edge or both than is given, and one just inside the true gap may be missed. The edges' error also passes into the formation energies of charged states, and of those with a shallow or localised carrier.", "Another form of this crystal is 2 meV per atom lower, so this one may be unstable to a distortion that this supercell can't hold."]}, "run_times": {"this_property": ["Our DFT code, r²SCAN single point, 5 runs: from 6 s (16 atoms, 3×3×3 k-mesh) to 73 s (64 atoms, 1 k-point, charged cell) on 4 vCPUs, summing to 3.9 min.", "Our DFT code, HSE06 single point with band energies (16 atoms, 3×3×3 k-mesh, bands at 2 k-points): 37 s on 16 vCPUs (AMD EPYC).", "Our DFT code, r²SCAN single point with band energies (16 atoms, 4×4×4 k-mesh, bands at 4 k-points): 9 s on 4 vCPUs (AMD EPYC).", "Our DFT code, r²SCAN DFPT Γ-point phonons, permittivity and Born charges with their ground state (16 atoms, 4×4×4 k-mesh, further k-points of its own for the field's response): 23 s on 16 vCPUs (AMD EPYC).", "pydefect, finite-size charge corrections, 9 runs: 2 to 4 s each on 4 vCPUs (AMD EPYC), summing to 24 s.", "Its runs, timed or not, include those on the perfect crystal, and any on an element, but not those behind its hull of competing phases."]}}